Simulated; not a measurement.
{"formula": "Sr2Sn3O8", "space_group": "P6_3mc", "property": "band gap under pressure", "method": {"name": "r²SCAN, from cells of slightly less and more volume with the shape and atoms relaxed, at 0 K", "program": "dft", "known_error": "In our tests of r²SCAN on nine mostly stiff crystals without moments, the gap's dE/d ln V was on average 1.0 eV from the measured one and its dE/dP 7 meV per GPa, though a soft crystal's error per GPa can be many times that."}, "notes": ["The slopes leave out spin–orbit coupling, which can change them.", "The remaining notes are on the crystal's structure and ground state.", "The gap in r²SCAN is typically 20 to 30% too narrow, by our tests."], "caution": "The crystal's structure or ground state is in some doubt; see the notes after the results.", "values": {"gap_slope_with_pressure_meV_per_GPa": 46.6, "gap_slope_with_log_volume_eV": -4.88, "least_direct_gap_slope_with_log_volume_eV": -4.93, "hydrostatic_bulk_modulus_GPa": 105}, "structure": {"cell": {"a": 6.429, "c": 11.265}, "sites": [["Sr", "2b", "1/3", "2/3", 0], ["Sr", "2b", "1/3", "2/3", 0.3971], ["Sn", "6c", 0.1644, 0.8356, 0.6816], ["O", "2a", 0, 0, 0.083], ["O", "2b", "1/3", "2/3", 0.7815], ["O", "6c", 0.1568, 0.8432, 0.2706], ["O", "6c", 0.4758, 0.5242, 0.5818]], "relaxed_in": "r²SCAN", "starting_structure": "a calculated one from the Alexandria database"}, "ground_state": {"method": "r²SCAN", "program": "dft", "energy_above_hull_meV_per_atom": 126, "band_gap_eV": 2.57, "band_gap_with_spin_orbit_eV": 2.57, "magnetic_order": "none"}, "notes_on_the_results": {"notes": ["With 2% less and more volume (steps of 0.02 in ln V), and the shape and atoms relaxed, the pressure changes by +2.20 and −1.99 GPa, which is a bulk modulus of 105 GPa. Each 1% of volume changes a by 0.24% and c by 0.52%.", "The r²SCAN gap changes by +98 meV when squeezed and by −97 meV when stretched, so dE/d ln V is −4.88 eV and dE/dP is 46.6 meV per GPa.", "The least direct gap changes by +100 meV when squeezed and by −97 meV when stretched, so its dE/d ln V is −4.93 eV and its dE/dP is 47.1 meV per GPa.", "The remaining notes are on the crystal's structure and ground state.", "Another structure of this formula, one built by analogy in space group C2/m, lies 106 meV per atom below the crystal."]}, "run_times": {"this_property": ["r²SCAN relaxation in a fixed cell, 5 runs (26 atoms, 144 k-points): from 17 s (1 step) to 33 s (5 steps) on 16 vCPUs (AMD EPYC), summing to 2.3 min.", "r²SCAN single point with band energies, 3 runs (26 atoms, 32 k-points, bands at 36 k-points): 14 to 15 s each on 16 vCPUs (AMD EPYC), summing to 43 s.", "Together these used 48 vCPU-minutes."]}}